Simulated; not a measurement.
{"formula": "C8H10Cl2MnN4O2", "space_group": "C2/c", "property": "surface energy and band edges", "of": {"face": "(1 0 0)", "termination": "H, with C at 0.97 Å beneath it as cut"}, "method": {"name": "r²SCAN+rVV10 on a slab, with HSE06 for the band edges that are marked so", "program": "dft", "known_error": "Magnets with a gap are untested, and on ten faces of other crystals ionisation energies were on average 0.8 eV too low in r²SCAN and 0.4 eV off in HSE06, and up to 1.7 and 1.1 too low."}, "notes": ["The slab was started in the crystal's magnetic order, and no other was tried at the face.", "Layers, chains or molecules can stay where the learned potential left them, with forces under the limit, so the outer atoms' moves are unsure.", "The moments are sizes, for each element's outermost atoms, however deep those lie. Each is within a sphere whose radius is about 0.4 of its atom's shortest bond, so a change in that bond at the face changes the value by that alone.", "The cut isn't flat, but goes round some atoms.", "The cut breaks no bond between nearest neighbours.", "The slab's atoms weren't shaken in DFT, so any distortion that orders the orbitals at the face may have been missed. In our tests with a U on six faces whose ions have a choice of orbitals, shaking lowered two surface energies, by 12 and 23%.", "The slab is bare and stoichiometric. A learned potential (PET-OMat) chose its cut and starting positions, from which r²SCAN+rVV10 relaxed it, with its middle held. A reconstruction may have been missed.", "The remaining notes are on the crystal's structure and ground state.", "Without a U, the gap in r²SCAN+rVV10 of a compound with moments on an open d shell can be several times too narrow.", "r²SCAN+rVV10 can choose the wrong magnetic order, or give one to a crystal that really has none."], "structure": {"cell": {"a": 17.497, "b": 7.918, "c": 9.915, "beta": 123.67}, "sites": [["Mn", "4e", 0, 0.2191, 0.25], ["C", "8f", 0.0443, 0.0375, 0.5632], ["C", "8f", 0.1612, 0.2192, 0.631], ["C", "8f", 0.1628, 0.0488, 0.8279], ["C", "8f", 0.206, 0.1691, 0.7914], ["O", "8f", 0.0774, 0.2726, 0.9482], ["N", "8f", 0.0815, 0.0165, 0.2139], ["N", "8f", 0.0806, 0.1524, 0.5159], ["H", "8f", 0.0757, 0.3571, 0.8754], ["H", "8f", 0.0803, 0.3383, 0.0338], ["H", "8f", 0.1894, 0.3132, 0.5907], ["H", "8f", 0.1939, 0.0023, 0.9504], ["H", "8f", 0.2273, 0.2804, 0.1163], ["Cl", "8f", 0.1146, 0.4212, 0.2806]], "relaxed_in": "r²SCAN+rVV10", "starting_structure": "a measured one from the Crystallography Open Database", "slab": {"atoms": 162, "thickness_A": 21.8, "surface_cell": {"a": 7.92, "b": 9.92, "gamma": 90.0}}}, "values": {"surface_energy_J_per_m2": 0.15, "ionisation_energy_eV": 4.38, "electron_affinity_eV": 2.99, "ionisation_energy_hse06_eV": 5.41, "electron_affinity_hse06_eV": 2.57, "gap_at_face_eV": 1.39, "tensile_surface_stress_averaged_over_directions_N_per_m": 0.0, "outer_atoms_move_out_from_slab_middle_A": {"H": -0.12}, "moment_within_spheres_of_topmost_atoms_μB": {"Mn": 4.23}, "their_moment_within_spheres_in_the_crystal_μB": {"Mn": 4.23}}, "ground_state": {"method": "r²SCAN+rVV10", "program": "dft", "energy_above_hull_meV_per_atom": 200, "magnetic_order": "antiferromagnetic"}, "notes_on_the_results": {"notes": ["The remaining notes are on the crystal's structure and ground state.", "Its volume ends 6% smaller than in the measured structure from which it began. The calculation leaves out thermal and zero-point expansion."]}, "run_times": {"this_property": ["The learned potential PET-OMat, first guess at the structure, which DFT may not use (54 atoms): 14 s on 4 vCPUs (Intel Xeon).", "The learned potential PET-OMat, screening and relaxations of candidate slabs, 8 runs: from 9 s (at most 96 atoms) to 26 min (at most 200 atoms, 13 faces) on 16 vCPUs (AMD EPYC), summing to 50 min.", "r²SCAN+rVV10 relaxation in a fixed cell, 8 runs (spin-polarised, cell with vacuum): from 1.9 min (162 atoms, 6 k-points, 7 steps) to 8.6 min (270 atoms, 6 k-points, 9 steps) on 16 vCPUs (AMD EPYC), summing to 34 min.", "r²SCAN+rVV10 single point, 15 runs (spin-polarised): from 26 s (108 atoms, 4 k-points, cell with vacuum) to 5.2 min (162 atoms, 9 k-points, cell with vacuum) on 16 vCPUs, summing to 23 min.", "r²SCAN+rVV10 single point with band energies, 5 runs (spin-polarised): from 9 s (54 atoms, 16 k-points, bands at 1 k-point) to 6.1 min (270 atoms, 6 k-points, bands at 14 k-points, cell with vacuum) on 16 vCPUs (AMD EPYC), summing to 17 min.", "HSE06 single point with band energies (54 atoms, 16 k-points, bands at 2 k-points, spin-polarised): 93 s on 16 vCPUs (AMD EPYC).", "HSE06 single point, 4 runs (4 k-points, spin-polarised, cell with vacuum): from 2.1 min (108 atoms) to 13 min (162 atoms) on 16 vCPUs (AMD EPYC), summing to 30 min.", "Together these used 42 vCPU-hours.", "These runs were for 4 cuts of its faces together."]}}